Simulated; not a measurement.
{"formula": "CaCl2", "space_group": "Pnnm", "property": "relaxed structure and ground state", "method": {"name": "HSEsol", "program": "dft", "in_general": "The crystal is relaxed with density functional theory in a plane-wave PAW code, using HSEsol, a hybrid of PBEsol with a quarter of exact exchange at short range, with spin. DFT starts from a learned potential's guess (PET-MAD or PET-OMat) where that lies near the starting structure, and from the starting structure too where the guess goes far. A few collinear magnetic orders are tried wherever a moment survives, and the relaxation keeps the starting symmetry unless such an order lowers it. All this is at 0 K, for perfectly ordered crystals, without zero-point energy, spin–orbit coupling, a Hubbard U or long-range dispersion forces. Here r²SCAN relaxes each crystal first and searches its magnetic orders. HSEsol then relaxes it again on a coarser k-mesh, and its energy is corrected to the usual mesh by the change that r²SCAN shows between the two. In HSE06, where we tested it, that leaves an error of about 2 meV per atom in an insulator, and up to 20 in a metal. Where both functionals give a crystal no moments and a gap of over 0.15 eV, and r²SCAN shows that the coarser mesh displaces its structure, that is corrected in the same way.", "caveats": ["HSEsol keeps HSE06's screening length, which HSE06's authors chose partly by its agreement with 13 solids' measured band gaps, and this crystal may have been among them."]}, "values": {"volume_Å3_per_atom": 27.47, "density_g_per_cm3": 2.24, "formation_energy_eV_per_atom": -2.603, "band_gap_eV": 6.93, "least_direct_gap_eV": 6.93, "magnetic_order": "none"}, "structure": {"cell": {"a": 6.201, "b": 6.429, "c": 4.135}, "sites": [["Ca", "2a", 0, 0, 0], ["Cl", "4g", 0.2744, 0.3318, 0]], "relaxed_in": "HSEsol", "starting_structure": "a measured one from the Crystallography Open Database", "before_relaxation": {"space_group": "Pnnm", "cell": {"a": 6.24, "b": 6.43, "c": 4.2}, "sites": [["Ca", "2a", 0, 0, 0], ["Cl", "4g", 0.275, 0.325, 0]]}}, "measured": ["Measured at an unlisted temperature: a = 6.240 Å, b = 6.430 Å and c = 4.200 Å (Zeitschrift für Kristallographie 90, 374, 1935; COD 1011280). Cells that old were often given in kX units, and so may be 0.2% too short. The relaxed volume is 2.2% smaller. In the measured cell, the relaxed fractional coordinates put every atom within 0.05 Å of its measured place."], "notes_on_the_results": {"notes": ["Relaxed CaCl₂: space group Pnnm, 6 atoms in the primitive cell, 27.47 Å³ per atom, 2.24 g/cm³", "Neighbours: Ca has 6 Cl (4 at 2.72 and 2 at 2.73 Å) [CaCl₆ octahedron, angles 81 to 99°]. Cl has 3 Ca (2 at 2.72 and 1 at 2.73 Å).", "Formation energy: −2.603 eV per atom, from fcc Ca (space group Fm-3m) and Cl₂ molecules.", "Magnetism: no moments.", "r²SCAN had relaxed the crystal to 28.09 Å³ per atom.", "Band gap (HSEsol): 6.93 eV, direct, at Γ. On this structure r²SCAN's gap is 6.04 eV, and direct."]}, "run_times": {"this_calculation": ["r²SCAN single point, 4 runs (6 atoms): from 4 s (16 k-points) to 7 s (240 k-points) on 4 vCPUs, summing to 23 s.", "r²SCAN relaxation (6 atoms, 54 k-points, 5 steps): 7 s on 4 vCPUs (Intel Xeon).", "HSEsol relaxation (6 atoms, 16 k-points, 4 steps): 22 s on 16 vCPUs (Intel Xeon).", "r²SCAN single point with band energies, 2 runs (6 atoms, 54 k-points): 3 s (bands at 4 k-points) and 8 s (bands at 87 k-points) on 4 vCPUs (Intel Xeon).", "HSEsol single point with band energies (6 atoms, 45 k-points, bands at 3 k-points): 20 s on 16 vCPUs (AMD EPYC).", "Together these used 14 vCPU-minutes."]}}